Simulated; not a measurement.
{"formula": "WMo3Se4S4", "space_group": "P3m1", "property": "spin–orbit splittings at the band edges", "method": {"name": "r²SCAN with spin–orbit coupling", "program": "The DFT code for the states' shares on the atoms", "known_error": "In our tests on 11 semiconductors with no atom heavier than tellurium, r²SCAN's split-off energies were typically 5% under the measured ones (in Carrier and Wei, arXiv:cond-mat/0403409), while its gaps are usually too narrow, and its spin splittings have had only one test against measurement (Sakano et al., arXiv:1205.3005)."}, "notes": ["The bands, and so the gap, were made self-consistent with spin–orbit coupling, with no atom moved.", "The remaining notes are on the crystal's structure and ground state.", "With spin–orbit coupling a gap in r²SCAN+rVV10 is usually too narrow, so it needn't be nearer the real one than the gap without."], "caution": "The crystal's structure or ground state is in some doubt; see the notes after the results.", "structure": {"cell": {"a": 3.236, "c": 25.564}, "sites": [["W", "1a", 0, 0, 0], ["Mo", "1a", 0, 0, 0.4912], ["Mo", "1b", "1/3", "2/3", 0.25], ["Mo", "1b", "1/3", "2/3", 0.7409], ["Se", "1a", 0, 0, 0.6751], ["Se", "1a", 0, 0, 0.8067], ["Se", "1b", "1/3", "2/3", 0.0661], ["Se", "1b", "1/3", "2/3", 0.9339], ["S", "1a", 0, 0, 0.1899], ["S", "1a", 0, 0, 0.3101], ["S", "1b", "1/3", "2/3", 0.4311], ["S", "1b", "1/3", "2/3", 0.5513]], "relaxed_in": "r²SCAN+rVV10", "starting_structure": "a calculated one from the Alexandria database"}, "values": {"r²SCAN_gap_without_the_coupling_eV": 0.61, "r²SCAN_gap_with_the_coupling_eV": 0.42, "valence_top_at": "K", "conduction_bottom_at": "K", "valence_spin_splitting_meV": 470, "conduction_spin_splitting_meV": 3}, "ground_state": {"method": "r²SCAN+rVV10", "program": "dft", "energy_above_hull_meV_per_atom": 29, "magnetic_order": "none"}, "notes_on_the_results": {"notes": ["Without the coupling, neither edge is a threefold level that lies clear of the other bands, so no split-off energy is given.", "Spins at the valence edge: the band's two branches lie 466 meV apart, with their spins along [0 0 1]. The second branch is taken as the nearest level with an opposed spin that has over half in common with the edge (here 90%). That is the sum, over the atoms, of the smaller of the two states' shares on each, from a further run that projected them on atomic orbitals. A nearer level with an opposed spin lies 310 meV lower than the edge, but has only 12% in common with it by their shares on the atoms, and so is taken as another band's. The splitting includes any repulsion from that band. The edge is a valley away from the k-points at which time reversal makes them meet, so it has no linear coefficient.", "Spins at the conduction edge: the band's two branches lie 3.1 meV apart. The second branch is taken as the nearest level with an opposed spin that has over half in common with the edge (here 100%). That is the sum, over the atoms, of the smaller of the two states' shares on each, from a further run that projected them on atomic orbitals. A nearer level with an opposed spin lies 2.0 meV higher than the edge, but has under 1% in common with it by their shares on the atoms, and so is taken as another band's. The splitting includes any repulsion from that band. The edge is a valley away from the k-points at which time reversal makes them meet, so it has no linear coefficient.", "The remaining notes are on the crystal's structure and ground state.", "Another structure of this formula, one from the Materials Project in space group P3m1 too but with its atoms arranged differently, lies 15 meV per atom below the crystal.", "At its size, the gap in r²SCAN+rVV10 is typically 20 to 40% too narrow, by our tests, and can be under half the real one."]}, "run_times": {"this_property": ["r²SCAN single point, 2 runs (12 atoms): 8 s (49 k-points) and 19 s (225 k-points) on 4 vCPUs (AMD EPYC).", "r²SCAN single point with band energies (12 atoms, 144 k-points, bands at 122 k-points): 19 s on 16 vCPUs (AMD EPYC).", "r²SCAN single point with band energies, 2 runs (12 atoms, 144 k-points): 18 s (bands at 21 k-points) and 31 s (bands at 38 k-points) on 4 vCPUs (AMD EPYC).", "r²SCAN+SOC single point with band energies (12 atoms, 144 k-points, with a search for the band edges over many further k-points): 55 s on 16 vCPUs (AMD EPYC).", "r²SCAN+SOC single point with band energies (12 atoms, 144 k-points, bands at 3 k-points): 3.6 min on 4 vCPUs (Intel Xeon).", "Together these used 39 vCPU-minutes."]}}